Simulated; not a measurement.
{"formula": "MoNi", "space_group": "P2_1/m", "property": "optical response and colour of a metal", "method": {"name": "r²SCAN", "program": "dft", "known_error": "In our tests on 21 metals, its reflectance near 633 nm missed the measured one by 4 percentage points in the median, but by 19 to 28 in copper, TiN and AuAl₂, and in an earlier test by 38 in VN."}, "notes": ["The spectrum is that of independent particles, without local fields or spin–orbit coupling. The free electrons' damping isn't calculated, but taken as 0.1 eV. The transitions between bands are smeared by 0.1 eV, and their lifetimes, which would smooth peaks and dips, are left out.", "A reflectance is a flat surface's at normal incidence, and the colour is that of its mirror reflection in daylight. They and ε are means over polarisations. The film is free-standing and has that mean ε, and the sunlight is AM1.5G. The sphere is far smaller than the wavelength, and a value for a range is a mean over photon energy. The dip is the lowest clear local minimum from 390 to 750 nm, and its place is only rough.", "The lowest plasmon is taken as the first energy at which ε₁ rises through zero with an ε₂ under 2, or under 5 if that zero is sharp. The strongest peak of energy loss can lie far higher. Over 8 eV ε₁ often grazes zero, so the plasmon can be many eV wide, and another zero could have counted. Its energy hasn't been tested against measurement."], "structure": {"cell": {"a": 2.586, "b": 4.212, "c": 4.749, "beta": 95.05}, "sites": [["Mo", "2e", 0.0826, 0.25, 0.3337], ["Ni", "2e", 0.4979, 0.25, 0.857]], "relaxed_in": "r²SCAN", "starting_structure": "a calculated one, made by putting other elements into a structure from the Materials Project or the Crystallography Open Database and relaxing it with the learned potential PET-OMat"}, "values": {"unscreened_plasma_energy_of_free_electrons_eV": 5.59, "least_unscreened_plasma_energy_over_polarisations_eV": 4.07, "polarisation_of_plasmon_and_onset": "in the direction in which the crystal conducts best", "lowest_plasmon_eV": 15.49, "interband_onset_eV": null, "reflectance_percent": {"450 nm": 60, "550 nm": 62, "633 nm": 61, "650 nm": 61}, "permittivity_at_633_nm": {"ε1": 3.0, "ε2": 34}, "dip_in_reflectance": {"wavelength_nm": 470, "reflectance_percent": 60}, "interband_ε2": {"0.5 eV": 73, "0.75 eV": 64, "1 eV": 46, "1.25 eV": 38, "1.5 eV": 36, "2 eV": 34, "3 eV": 28, "5 eV": 12}, "colour_CIELAB": {"L*": 83, "a*": 0, "b*": 1, "C*": 1}, "sunlight_absorbed_by_an_opaque_piece_percent": 35, "daylight_through_a_10_nm_film_percent": 12, "width_of_hyperbolic_range_eV": 0.0, "absorption_of_a_small_sphere_in_water_um2_per_um3": {"400 to 700 nm": 8.5, "700 to 1350 nm": 3.4}, "mean_interband_ε2_from_800_to_2500_nm": 50}, "ground_state": {"method": "r²SCAN", "program": "dft", "energy_above_hull_meV_per_atom": 41, "magnetic_order": "none"}, "notes_on_the_results": {"notes": ["The free electrons' plasma energy is 5.59 eV (7.1 along a, 5.2 along b and 4.1 perpendicular to the ab plane). The plasmon is given for light polarised in the direction in which the crystal conducts best. That polarisation's ε₁ first rises through zero at 2.66 eV, but with an ε₂ of 24 that is too damped to count as a plasmon. The lowest zero that is sharp, or has little loss, is the plasmon at 15.49 eV.", "For light polarised in the direction in which the crystal conducts best, the ε₂ of the transitions between bands is already over 1 at 0.3 eV, the lowest energy that is looked at, so no onset is given. A clear window, in which it stays under 1 just above the plasmon, is looked for only where the plasmon lies under 5 eV.", "At 633 nm, by axis, ε is −2.9 + 32i nearly perpendicular to the bc plane, 0.56 + 33i along b and 11 + 38i at 8° from c. Depending on the polarisation, the reflectance runs from 60 to 62%, a contrast of 2 points.", "The absorption of a small sphere of it in water has no strong, clear peak between 0.5 and 5 eV, but rises to 38 μm² per μm³ by 5 eV. The sphere's plasmon needs ε₁ near −3.5 and a small ε₂.", "From 0.75 eV to 3.25 eV, ε₁ is negative for one polarisation and positive for another. But to count as hyperbolic it has to be larger in size than ε₂ in both, and no such range is 0.05 eV wide. Within that stretch it comes nearest at 1.41 eV, where ε is −13 + 35i along a and 13 + 36i perpendicular to the ab plane."]}, "run_times": {"this_property": ["r²SCAN single point with independent-particle optics (4 atoms, 1,176 k-points, 588-point k-mesh for the optics, 72 bands, k·p interpolation between the k-points): 37 s on 4 vCPUs (AMD EPYC)."]}}